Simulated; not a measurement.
{"formula": "GeSe2", "space_group": "I-42d", "property": "a dopant's or impurity's charge states, levels and formation energy", "of": {"defect": "interstitial Cr"}, "series": ["Guests between the atoms in GeSe2 (I-42d)", "Cr between the atoms in different crystals"], "results": {"r²SCAN+rVV10": {"method": {"name": "r²SCAN+rVV10 supercell at one k-point, searched from several starting structures in PBEsol, corrected for its size, and set against HSE06's band edges", "program": "VASP 6.6.1 for the supercells and the alignment of the band edges, and our DFT code for the host's permittivities, gap in HSE06 and competing phases, with our own scripts for the search, the relaxations and the size correction", "known_error": "As it's run here, against 10 measured levels of interstitials (all in Si or Ge), this method was 0.08 eV off on average, or 7% of the gap (18% at worst), where guessing mid-gap is 27% off. Any that it didn't find in the gap (2) count as at its edge. That passed our mark. The tests of the method as it's run here weren't blind: the calculation, and our rules for which values count, were refined after results on those cases had been seen, though nothing was fitted to them. Formation energies were checked only for 8 interstitial 3d metals in Si, and were 0.43 eV (16%) from measured ones on average, and mostly too low.", "formation_energies": "They are VASP's, and aren't shifted to our DFT code's, since no repeat in that code gave one. Only one of the host's elements is set by our DFT code's formation energy of the host. VASP's PAW files here are lighter, and on 247 binary compounds such files' formation energies differed from our DFT code's by 2% on average, but by up to 0.6 eV an ion in oxides."}, "values": {"stable_charges": null, "transition_levels": null, "formation_energy_with_fermi_level_at_valence_band_top_eV": null, "formation_energy_with_fermi_level_in_mid_gap_eV": null}}, "HSE06": {"method": {"name": "HSE06 supercell at one k-point, with the atoms relaxed from where r²SCAN+rVV10 left them after a search in PBEsol, and also from where the other hybrid did, and corrected for its size", "program": "Our DFT code, after the semilocal runs in VASP 6.6.1, with our own scripts for the search, the relaxations and the size correction", "known_error": "As it's run here, against 9 measured levels of interstitials (all in Si or Ge), this method was 0.13 eV off on average, or 12% of the gap (28% at worst), where guessing mid-gap is 26% off. Any that it didn't find in the gap (2) count as at its edge. That missed our pass mark, since it lacked over a fifth of the levels. It gave no value for 1 more. The tests of the method as it's run here weren't blind: the calculation, and our rules for which values count, were refined after results on those cases had been seen, though nothing was fitted to them."}, "values": {"stable_charges": null, "transition_levels": null}}, "DD-RSH-CAM": {"method": {"name": "DD-RSH-CAM supercell at one k-point, with the atoms relaxed from where r²SCAN+rVV10 left them after a search in PBEsol, and also from where the other hybrid did, and corrected for its size", "program": "Our DFT code, after the semilocal runs in VASP 6.6.1, with our own scripts for the search, the relaxations and the size correction", "known_error": "As it's run here, against 9 measured levels of interstitials (all in Si or Ge), this method was 0.23 eV off on average, or 20% of the gap (54% at worst), and mostly too high, where guessing mid-gap is 26% off. Any that it didn't find in the gap (2) count as at its edge. That missed our pass mark, since it lacked over a fifth of the levels. It gave no value for 1 more. The tests of the method as it's run here weren't blind: the calculation, and our rules for which values count, were refined after results on those cases had been seen, though nothing was fitted to them."}, "values": {"stable_charges": null, "transition_levels": null}}}, "explaining_quantities": {"about": "These are for the first supercell, and the charges that came out stable, except those whose energy is only an estimate. Each functional relaxes from the last one's structure, and stops once it's predicted to gain under 8 meV more (16 in r²SCAN, after its first step), so distances may be a few hundredths of an Å off its own minimum, or still the last one's. One k-point can split bonds that should be equal, by as much as 6% for a soft centre in a narrow gap, and so a splitting of that size doesn't show a real distortion. A guest's move off its site may be false too. Orbitals are Kohn–Sham ones at the supercell's one k-point, which misses the band edges, and count from that functional's own valence-band top with no correction for the cell's charge, so they aren't transition levels. The nearest atoms needn't all be bonded.", "host_band_edges_on_r²SCAN+rVV10's_structure_with_the_mean_potentials_aligned": {"r²SCAN+rVV10": {"valence_band_top_eV": 0.0, "conduction_band_bottom_eV": 1.8}, "HSE06": {"valence_band_top_eV": -0.28, "conduction_band_bottom_eV": 2.09}}, "r²SCAN+rVV10": {"moments_and_shares": "within VASP's atomic spheres", "by_charge": {"+2": {"is_settled": false, "nearest_atoms_Å": {"Se": [2.51, 2.51, 2.7, 2.74, 2.77]}, "largest_move_of_a_host_atom_Å": 0.67, "the_cell's_moment_μB": 4, "moment_on_the_guest_μB": 3.39, "highest_filled_orbital": {"eV": 0.23}, "lowest_empty_orbital": {"eV": 1.32, "percent_on_the_guest": 65}}, "+1": {"is_settled": false, "nearest_atoms_Å": {"Se": [2.55, 2.55, 2.56, 2.56]}, "largest_move_of_a_host_atom_Å": 0.23, "the_cell's_moment_μB": 5, "moment_on_the_guest_μB": 3.66, "highest_filled_orbital": {"eV": 0.98, "percent_on_the_guest": 75}, "lowest_empty_orbital": {"eV": 1.92, "percent_on_the_guest": 3}}, "0": {"is_settled": false, "nearest_atoms_Å": {"Se": [2.53, 2.53, 2.53, 2.63, 2.68]}, "largest_move_of_a_host_atom_Å": 0.63, "the_cell's_moment_μB": 4, "moment_on_the_guest_μB": 3.35, "highest_filled_orbital": {"eV": 0.72, "percent_on_the_guest": 28}, "lowest_empty_orbital": {"eV": 1.63, "percent_on_the_guest": 49}}, "-3": {"is_settled": false, "nearest_atoms_Å": {"Se": [2.4, 2.43, 2.47, 2.51], "Ge": [2.44]}, "largest_move_of_a_host_atom_Å": 0.94, "the_cell's_moment_μB": 3, "moment_on_the_guest_μB": 2.79, "highest_filled_orbital": {"eV": 0.68, "percent_on_the_guest": 9}, "lowest_empty_orbital": {"eV": 1.12, "percent_on_the_guest": 53}}}}, "HSE06": {"moments_and_shares": "Hirshfeld's and Voronoi's, in our DFT code", "by_charge": {"+2": {"is_settled": false, "nearest_atoms_Å": {"Se": [2.51, 2.52, 2.71, 2.77, 2.77]}, "largest_move_of_a_host_atom_Å": 0.66, "the_cell's_moment_μB": 4, "moment_on_the_guest_μB": 3.78, "highest_filled_orbital": {"eV": -0.18, "percent_on_the_guest": 11}, "lowest_empty_orbital": {"eV": 2.27, "percent_on_the_guest": 48}}, "+1": {"is_settled": false, "nearest_atoms_Å": {"Se": [2.57, 2.58, 2.58, 2.58]}, "largest_move_of_a_host_atom_Å": 0.24, "the_cell's_moment_μB": 5, "moment_on_the_guest_μB": 4.31, "highest_filled_orbital": {"eV": 0.83}, "lowest_empty_orbital": {"eV": 2.61, "percent_on_the_guest": 2}}, "0": {"is_settled": false, "nearest_atoms_Å": {"Se": [2.51, 2.52, 2.54, 2.69, 2.7]}, "largest_move_of_a_host_atom_Å": 0.65, "the_cell's_moment_μB": 4, "moment_on_the_guest_μB": 3.72, "highest_filled_orbital": {"eV": 0.8, "percent_on_the_guest": 6}, "lowest_empty_orbital": {"eV": 2.42, "percent_on_the_guest": 16}}, "-1": {"is_settled": false, "nearest_atoms_Å": {"Se": [2.5, 2.52, 2.56, 2.59, 2.75]}, "largest_move_of_a_host_atom_Å": 0.73, "the_cell's_moment_μB": 3, "moment_on_the_guest_μB": 3.7, "highest_filled_orbital": {"eV": 1.18, "percent_on_the_guest": 1}, "lowest_empty_orbital": {"eV": 2.16, "percent_on_the_guest": 2}}, "-3": {"is_settled": false, "nearest_atoms_Å": {"Se": [2.4, 2.43, 2.45, 2.51], "Ge": [2.45]}, "largest_move_of_a_host_atom_Å": 0.98, "the_cell's_moment_μB": 3, "moment_on_the_guest_μB": 3.1, "highest_filled_orbital": {"eV": 0.86, "percent_on_the_guest": 5}, "lowest_empty_orbital": {"eV": 1.71, "percent_on_the_guest": 44}}, "-4": {"is_settled": false, "nearest_atoms_Å": {"Ge": [2.45], "Se": [2.47, 2.48, 2.51, 2.6]}, "largest_move_of_a_host_atom_Å": 0.96, "the_cell's_moment_μB": 4, "moment_on_the_guest_μB": 3.62, "highest_filled_orbital": {"eV": 0.89, "percent_on_the_guest": 8}, "lowest_empty_orbital": {"eV": 2.57, "percent_on_the_guest": 2}}}}, "DD-RSH-CAM": {"moments_and_shares": "Hirshfeld's and Voronoi's, in our DFT code", "by_charge": {"+2": {"is_settled": false, "nearest_atoms_Å": {"Se": [2.54, 2.54, 2.74, 2.82, 2.83]}, "largest_move_of_a_host_atom_Å": 0.59, "the_cell's_moment_μB": 4, "moment_on_the_guest_μB": 3.83, "highest_filled_orbital": {"eV": -0.21, "percent_on_the_guest": 0}, "lowest_empty_orbital": {"eV": 2.9, "percent_on_the_guest": 4}}, "+1": {"is_settled": false, "nearest_atoms_Å": {"Se": [2.61, 2.61, 2.61, 2.62]}, "largest_move_of_a_host_atom_Å": 0.26, "the_cell's_moment_μB": 5, "moment_on_the_guest_μB": 4.46, "highest_filled_orbital": {"eV": 0.58, "percent_on_the_guest": 57}, "lowest_empty_orbital": {"eV": 3.06, "percent_on_the_guest": 2}}, "0": {"is_settled": false, "nearest_atoms_Å": {"Se": [2.53, 2.55, 2.56, 2.73, 2.77]}, "largest_move_of_a_host_atom_Å": 0.65, "the_cell's_moment_μB": 4, "moment_on_the_guest_μB": 3.79, "highest_filled_orbital": {"eV": 0.91, "percent_on_the_guest": 3}, "lowest_empty_orbital": {"eV": 2.88, "percent_on_the_guest": 3}}, "-1": {"is_settled": false, "nearest_atoms_Å": {"Se": [2.53, 2.54, 2.58, 2.63, 2.79]}, "largest_move_of_a_host_atom_Å": 0.69, "the_cell's_moment_μB": 3, "moment_on_the_guest_μB": 3.79, "highest_filled_orbital": {"eV": 1.25, "percent_on_the_guest": 1}, "lowest_empty_orbital": {"eV": 2.56, "percent_on_the_guest": 1}}, "-4": {"is_settled": false, "nearest_atoms_Å": {"Se": [2.52, 2.55, 2.63], "Ge": [2.5]}, "largest_move_of_a_host_atom_Å": 0.96, "the_cell's_moment_μB": 4, "moment_on_the_guest_μB": 3.76, "highest_filled_orbital": {"eV": 0.95, "percent_on_the_guest": 2}, "lowest_empty_orbital": {"eV": 3.0, "percent_on_the_guest": 1}}}}}, "structure": {"host": {"relaxed_in": "r²SCAN+rVV10", "relaxed_by": "our DFT code", "cell": {"a": 5.793, "c": 9.642}, "sites": [["Ge", "4a", 0, 0, 0], ["Se", "8d", 0.2477, 0.25, 0.125]], "starting_structure": "a calculated one from the Materials Project"}, "defect_in_r²SCAN+rVV10": {"supercell_vectors_Å": [[-11.586, 0.0, 0.0], [0.0, -11.586, 0.0], [-5.793, -5.793, 9.642]], "the_16_nearest_atoms_from_the_guest_by_charge_Å": {"+2, not settled": [["Se", 1.55, -1.87, -0.64], ["Se", -1.78, 1.65, -0.63], ["Se", -1.38, -1.48, 1.78], ["Se", 1.33, 1.39, 1.94], ["Se", 1.18, 1.02, -2.28], ["Ge", -0.07, 3.0, -1.66], ["Se", -1.57, -1.69, -2.83], ["Ge", -0.11, -3.22, -1.76], ["Ge", -0.13, -0.19, -3.97], ["Ge", 2.81, 2.89, 0.75], ["Ge", 2.78, -0.14, 3.14], ["Ge", -2.88, -0.04, 3.07], ["Ge", -2.9, -3.03, 0.65], ["Ge", 2.93, -3.15, 0.88], ["Ge", -3.12, 2.97, 0.89], ["Se", 4.26, 1.43, -0.41]], "+1, not settled": [["Se", 1.57, -1.44, -1.39], ["Se", 1.44, 1.57, 1.4], ["Se", -1.59, 1.45, -1.37], ["Se", -1.46, -1.56, 1.41], ["Ge", -0.02, -2.88, -2.48], ["Ge", -0.01, 2.89, -2.48], ["Ge", 2.88, -0.02, 2.5], ["Ge", -2.89, 0.03, 2.52], ["Ge", 2.88, 2.91, -0.01], ["Ge", 2.92, -2.89, 0.02], ["Ge", -2.91, -2.9, 0.0], ["Ge", -2.93, 2.9, 0.03], ["Se", 1.43, 1.43, -3.67], ["Se", -1.47, -1.43, -3.67], ["Se", 1.43, -1.46, 3.69], ["Se", -1.43, 1.46, 3.7]], "0, not settled": [["Se", 1.91, -1.51, -0.67], ["Se", -1.37, 2.03, -0.64], ["Se", 1.24, 1.32, 1.76], ["Se", -1.2, -1.24, 1.99], ["Se", -1.09, -0.93, -2.27], ["Ge", 0.17, -2.89, -1.63], ["Se", 1.77, 1.83, -2.6], ["Ge", 0.39, 3.48, -1.56], ["Ge", 0.29, 0.43, -3.8], ["Ge", -2.74, -2.77, 0.88], ["Ge", -2.65, 0.29, 3.17], ["Ge", 2.81, 0.11, 3.06], ["Se", -4.13, -1.27, -0.37], ["Ge", 3.24, -2.8, 0.86], ["Ge", -2.8, 3.25, 0.87], ["Se", -1.21, -4.23, -0.29]], "-3, not settled": [["Se", -0.12, 2.4, 0.04], ["Se", -2.29, -0.55, -0.58], ["Ge", 2.25, 0.29, 0.9], ["Se", 0.97, -0.54, -2.2], ["Se", 0.21, -0.88, 2.34], ["Ge", 2.11, -2.31, -1.16], ["Se", 0.43, -3.73, -0.15], ["Ge", -1.23, 0.53, 3.55], ["Ge", -3.76, 0.57, 0.91], ["Ge", 1.51, 3.39, -1.31], ["Se", 3.7, -1.5, 0.4], ["Se", -2.66, 2.04, 2.4], ["Ge", -1.37, -2.55, -3.08], ["Se", 3.03, 1.92, -2.44], ["Se", -2.73, 2.12, -2.73], ["Se", 3.36, 1.91, 2.18]]}}}, "notes": {"on all the methods": ["Charges from +6 to −4 were calculated, in a supercell of 48 atoms whose images lie 11.6 Å apart. There, at one mean-value k-point, away from Γ, VASP relaxed 73 defect structures with PBEsol, and then, with r²SCAN+rVV10, the best at each charge that the defect held. A relaxation stops, often at its first step in the second functional, once it is predicted to gain under 4 meV more in the first or 8 meV in the second (16 after its first step), and that gain is counted. One that runs out of steps may have up to 50 meV left. The size correction (after Kumagai and Oba) uses a static permittivity of 9.4 to 10.5 by axis.", "Only its likeliest places were calculated, so a lower one may have been missed.", "A guest that takes a host atom's site, and leaves that atom between the others, can count as this defect too, but the search often misses such forms. The values aren't compared with those of the two as separate defects, which may cost less.", "Only the nearest neighbours are listed, so longer bonds may be left out.", "Every value leaves out spin–orbit coupling, which in r²SCAN+rVV10 narrows the host's gap by 0.06 eV (4%).", "The host was relaxed with its symmetry kept. On a coarser k-mesh that both codes took, VASP's gap with the supercell's PAW files differs from our DFT code's in HSE06 by +0.000 eV (+0.0%), and in DD-RSH-CAM by −0.019 eV (−0.7%).", "DD-RSH-CAM's share of exact exchange comes from the electronic permittivity in r²SCAN, and wasn't made self-consistent. Fitted to the screening in the random-phase approximation on r²SCAN's bands, its inverse range is 1.19 Å⁻¹.", "The search can miss a lower structure. In the quickest 59 settled defects of a random sample, twelve further random starting structures at each charge that they held lowered the least energy at some Fermi level by over 0.1 eV in 8, in r²SCAN's first supercell, and by up to 1.3 eV (26% of that gap). This record's search had no such random structures.", "To scale any error here, 0.1 eV is 4.2% of this crystal's gap in HSE06. The tests and other runs of ours that the methods' notes cite mostly used earlier builds of the programs."], "on r²SCAN+rVV10": ["At a charge of +6, HSE06's search found another spin lower, by up to 2.29 eV. That may not have been run or counted in r²SCAN, so its energy there may be too high, and a level wrong or missing.", "The band edges are HSE06's, by our DFT code, 2.4 eV apart, with the top placed by VASP. Aligned by the mean electrostatic potential, HSE06's valence-band top lies 0.28 eV below r²SCAN+rVV10's, and its conduction-band bottom 0.29 eV above r²SCAN+rVV10's, whose gap is 1.80 eV with the supercell's settings. Unless it is said below, a deep level stays put while those edges move, so its depth changes by that edge's shift.", "The defect's levels aren't settled, since at a charge of +4 a rearrangement reached the far half of the cell. Started from the same rearrangement, the perfect supercell gains nothing that matters in PBEsol, so the rearrangement is the defect's own, and reaches too far for this cell.", "The study goes on without counting those runs of the defect, so none of the numbers below is settled. As the Fermi level rises through the gap, the defect's charge goes from +2 to +1, then 0, then −3. (+2/+1) lies 0.79 eV above the valence-band top and 1.58 eV below the conduction-band bottom. (+1/0) lies 1.77 eV above the valence-band top and 0.61 eV below the conduction-band bottom. (0/−3) lies 1.92 eV above the valence-band top and 0.45 eV below the conduction-band bottom. It takes more than one electron at once (negative U), and there the charge −1 lies 0.01 eV higher and −2 lies 0.59 eV higher.", "At a charge of +2, with four unpaired electrons and 91% of the atoms' spin on one Cr, it has 5 Se at 2.51 to 2.77 Å. At a charge of +1, with five unpaired electrons and 90% of the atoms' spin on one Cr, it has 4 Se at 2.55 Å. At a charge of 0, with four unpaired electrons and 91% of the atoms' spin on one Cr, it has 5 Se at 2.53 to 2.68 Å. At a charge of −3, with three unpaired electrons and 88% of the atoms' spin on one Cr, it has 4 Se at 2.40 to 2.51 Å and 1 Ge at 2.44 Å, and 3 Se atoms have moved 0.7 to 0.9 Å off their sites.", "Formation energy, not settled: 1.90 eV with the Fermi level in mid-gap (−0.08 eV at the valence-band top and 1.12 eV at the conduction-band bottom), under the conditions of growth that favour the defect most, with a chemical potential, counted from the element at 0 K, of −1.58 eV for Cr, in equilibrium with solid GeSe from Alexandria and solid CrGeSe₃ (structure by analogy). Where the energy is below zero, the defect would form until it had moved the Fermi level.", "At a charge of +2 the defect can capture an electron from the conduction-band bottom, which frees 1.58 eV. Its luminescence isn't settled, since its levels aren't, so these numbers are only for information. The atoms then move, by 13.6 amu^½ Å in mass-weighted distance, and give 0.66 eV to phonons, so the emission peaks at 0.92 eV. Of that relaxation, 0.08 eV is the correction for the cell's size, mostly for the ions' polarisation beyond it. The motion and its forces are only those within the cell. By the forces that set off that motion, the phonons' mean energy is 10 meV, and so the Huang–Rhys factor is 67. That makes the band 0.19 eV wide at half its height in the cold, and 0.44 eV at 300 K. The two states' parabolas cross 0.32 eV up, which is the classical barrier to capture without light. Any error in HSE06's gap passes into these energies.", "At a charge of +4 at least one starting structure didn't settle, or moved atoms too far out for this cell, and is left out. Where Cr has a partly filled d or f shell, its levels are less sure, since r²SCAN misplaces such a shell. At a charge of −3 even the tetrahedra far from the defect turn, though they keep their bonds, so the energy there depends more than usual on the cell's size.", "These further numbers aren't settled. Another state at a charge of +4 isn't counted, since a rearrangement reached the far half of the cell. If it is counted, then by r²SCAN+rVV10's own states, at +6, +4, +3, +2, +1, 0, −1, −2, −3 and −4, the uncounted state at a charge of +4 misses being stable by 1.49 eV.", "The chemical potentials rest on energies at 0 K in r²SCAN+rVV10, by our DFT code, of the elements, the host and any competing phases, each relaxed within its symmetry and searched for lower magnetic states in small cells. Those phases were picked from lists of known and predicted crystals by earlier calculations and learned potentials' estimates, so one may have been missed. Unmeasured cells that seem to be only the host with a little of the guest weren't counted.", "The potentials depend on a compound of which our lists have no measured structure. If it isn't really so stable, the defect would usually cost less."], "on HSE06": ["The defect's levels aren't settled, since at a charge of +4 a rearrangement reached the far half of the cell. Started from the same rearrangement, the perfect supercell gains nothing that matters in PBEsol, so the rearrangement is the defect's own, and reaches too far for this cell. The study goes on without counting those runs of the defect, so none of the numbers below is settled.", "Our DFT code then relaxed the perfect cell and 18 of the defect's structures in HSE06, on the same lattice but without dispersion forces. The perfect cell's atoms moved by up to 0.02 Å, which gained 0.05 eV, and the defect's structures were given the same moves beforehand. The valence-band top and the gap of 2.44 eV are HSE06's by our DFT code for the crystal's own cell, whose atoms were relaxed likewise, but on a k-mesh and with its symmetry kept. That widened the gap by 0.07 eV.", "At each structure's end our DFT code searched for a lower electronic state, with the net spin free. The atoms were held in that search, so it can miss a state that is lower only once they have moved. At a charge of +6 the state that counts is that search's, with two unpaired electrons, and lies 2.29 eV below the state with no net spin from which the search began, which is part of its gain on relaxing. At a charge of +4 it found a state 1.42 eV lower, with a net moment of 2.0 μB, which isn't counted, since a carrier is in a band or a wide orbital there, which gains too much by exchange with itself in so small a cell.", "At a charge of −2 the defect was also relaxed from the structure and spin that it has in DD-RSH-CAM, which gave the state that counts, whose gain on relaxing is from there. At a charge of −3 the defect was also relaxed from the structure and spin that it has in DD-RSH-CAM, which gave no clearly lower state that it holds tightly.", "As the Fermi level rises through the gap, the defect's charge goes from +2 to +1, then 0, then −1, then −3, then −4. (+2/+1) lies 0.95 eV above the valence-band top and 1.49 eV below the conduction-band bottom. (+1/0) lies 1.91 eV above the valence-band top and 0.54 eV below the conduction-band bottom. (0/−1) lies 2.05 eV above the valence-band top and 0.40 eV below the conduction-band bottom. (−1/−3) lies 2.17 eV above the valence-band top and 0.28 eV below the conduction-band bottom.", "Counting from the valence-band top, the study from r²SCAN+rVV10's energies, in HSE06's gap of 2.38 eV on r²SCAN's structure, has (+2/+1) at 0.79 eV; (+1/0) at 1.77 eV; (0/−3) at 1.92 eV.", "At a charge of +2, with four unpaired electrons and 93% of the atoms' spin on one Cr, it has 5 Se at 2.51 to 2.77 Å. At a charge of +1, with five unpaired electrons and 86% of the atoms' spin on one Cr, it has 4 Se at 2.58 Å. At a charge of 0, with four unpaired electrons and 92% of the atoms' spin on one Cr, it has 5 Se at 2.51 to 2.70 Å. At a charge of −1, with three unpaired electrons and 79% of the atoms' spin on one Cr, it has 5 Se at 2.50 to 2.75 Å, and 4 Se atoms have moved 0.6 to 0.7 Å off their sites. At a charge of −3, with three unpaired electrons and 90% of the atoms' spin on one Cr, it has 4 Se at 2.40 to 2.51 Å and 1 Ge at 2.45 Å, and 3 Se atoms have moved 0.8 to 1.0 Å off their sites.", "The defect's own relaxation in HSE06 gained 2.75 eV at +6, 0.06 eV at +4, 0.03 eV at +3, 0.02 eV at +2, 0.01 eV at +1, 0.04 eV at 0, 0.04 eV at −1, 0.05 eV at −2, 0.03 eV at −3 and 0.04 eV at −4.", "At a charge of +2 the defect can capture an electron from the conduction-band bottom, which frees 1.49 eV. Its luminescence isn't settled, since its levels aren't, so these numbers are only for information. The atoms then move, by 13.3 amu^½ Å in mass-weighted distance, and give 0.71 eV to phonons, so the emission peaks at 0.78 eV. Of that relaxation, 0.08 eV is the correction for the cell's size, mostly for the ions' polarisation beyond it. The motion and its forces are only those within the cell. By the forces that set off that motion, the phonons' mean energy is 11 meV, and so the Huang–Rhys factor is 63. That makes the band 0.21 eV wide at half its height in the cold, and 0.46 eV at 300 K. The two states' parabolas cross 0.21 eV up, which is the classical barrier to capture without light. Any error in HSE06's gap passes into these energies.", "At a charge of +4 at least one starting structure didn't settle, or moved atoms too far out for this cell, and is left out. Where Cr has a partly filled d or f shell, its levels are less sure, since its starting structures and spins come from semilocal functionals, and a hybrid too can misplace such a shell. At a charge of −1, −3 and −4 even the tetrahedra far from the defect turn, though they keep their bonds, so the energy there depends more than usual on the cell's size. That near the conduction-band bottom, and at so high a charge, (−1/−3) and (−3/−4) may not lie in the gap at all, given the error of the correction for the cell's size.", "These further numbers aren't settled. Another state at a charge of +4 isn't counted, since a rearrangement reached the far half of the cell before the hybrid's own relaxation. If it is counted, then by HSE06's own states, at +6, +4, +3, +2, +1, 0, −1, −2, −3 and −4, the uncounted state at a charge of +4 misses being stable by 1.93 eV."], "on DD-RSH-CAM": ["The defect's levels aren't settled, since at a charge of +4 a rearrangement reached the far half of the cell. Started from the same rearrangement, the perfect supercell gains nothing that matters in PBEsol, so the rearrangement is the defect's own, and reaches too far for this cell. The study goes on without counting those runs of the defect, so none of the numbers below is settled.", "Our DFT code then relaxed the perfect cell and 17 of the defect's structures in DD-RSH-CAM, on the same lattice but without dispersion forces. The perfect cell's atoms moved by up to 0.02 Å, which gained 0.07 eV, and the defect's structures were given the same moves beforehand. The valence-band top and the gap of 2.85 eV are DD-RSH-CAM's by our DFT code for the crystal's own cell, whose atoms were relaxed likewise, but on a k-mesh and with its symmetry kept. That widened the gap by 0.09 eV. DD-RSH-CAM's share of exact exchange falls from 100% at short range to 14% at long range, which is the inverse of the crystal's electronic permittivity, and is half way between at 0.4 Å.", "At each structure's end our DFT code searched for a lower electronic state, with the net spin free. The atoms were held in that search, so it can miss a state that is lower only once they have moved. At a charge of +6 the state that counts is that search's, with four unpaired electrons, and lies 3.21 eV below the state with no net spin from which the search began, which is part of its gain on relaxing.", "At a charge of −3 the defect was also relaxed from the structure and spin that it has in HSE06, which gave no clearly lower state that it holds tightly.", "It takes more than one electron at once (negative U), and there the charge −2 lies 0.43 eV higher and −3 lies 0.16 eV higher.", "Counting from the valence-band top, the study from r²SCAN+rVV10's energies, in HSE06's gap of 2.4 eV, has (+2/+1) at 0.79 eV; (+1/0) at 1.77 eV; (0/−3) at 1.92 eV. That puts (+2/+1) 1.58 eV, (+1/0) 0.61 eV and (0/−3) 0.45 eV below HSE06's conduction-band bottom.", "At a charge of +2, with four unpaired electrons and 95% of the atoms' spin on one Cr, it has 5 Se at 2.54 to 2.83 Å. At a charge of +1, with five unpaired electrons and 89% of the atoms' spin on one Cr, it has 4 Se at 2.61 Å. At a charge of 0, with four unpaired electrons and 94% of the atoms' spin on one Cr, it has 5 Se at 2.53 to 2.77 Å. At a charge of −1, with three unpaired electrons and 79% of the atoms' spin on one Cr, it has 5 Se at 2.53 to 2.79 Å.", "In DD-RSH-CAM some of the charge is in a band at a charge of +4, so that state is left out.", "The defect's own relaxation in DD-RSH-CAM gained 4.63 eV at +6, 0.02 eV at +3, 0.04 eV at +2, 0.04 eV at +1, 0.08 eV at 0, 0.06 eV at −1, 1.04 eV at −2, 0.51 eV at −3 and 0.11 eV at −4.", "At a charge of +2 the defect can capture an electron from the conduction-band bottom, which frees 1.43 eV. Its luminescence isn't settled, since its levels aren't, so these numbers are only for information. The atoms then move, by 12.9 amu^½ Å in mass-weighted distance, and give 0.65 eV to phonons, so the emission peaks at 0.78 eV. Of that relaxation, 0.08 eV is the correction for the cell's size, mostly for the ions' polarisation beyond it. The motion and its forces are only those within the cell. By the forces that set off that motion, the phonons' mean energy is 13 meV, and so the Huang–Rhys factor is 52. That makes the band 0.21 eV wide at half its height in the cold, and 0.44 eV at 300 K. The two states' parabolas cross 0.23 eV up, which is the classical barrier to capture without light. Any error in DD-RSH-CAM's gap passes into these energies.", "At a charge of +4 at least one starting structure didn't settle, or moved atoms too far out for this cell, and is left out. Where Cr has a partly filled d or f shell, its levels are less sure, since its starting structures and spins come from semilocal functionals, and a hybrid too can misplace such a shell. At a charge of −1 and −4 even the tetrahedra far from the defect turn, though they keep their bonds, so the energy there depends more than usual on the cell's size.", "These further numbers aren't settled. A state at a charge of +4 isn't counted, since a rearrangement reached the far half of the cell before the hybrid's own relaxation. States at a charge of +6 and +4 aren't counted, since a carrier is held only weakly or loosely, and a distortion that wasn't calculated might trap it. If they are counted, then by DD-RSH-CAM's own states, at +6, +4, +3, +2, +1, 0, −1, −2, −3 and −4, the uncounted state at a charge of +4 misses being stable by 2.01 eV, the uncounted state at a charge of +4 misses being stable by 0.42 eV and the uncounted state at a charge of +6 misses being stable by 4.00 eV. The energy of so spread a hole depends on the cell. At its one k-point, the perfect crystal's highest filled level lies 0.16 eV below the valence-band top, and the hole gains up to 0.24 eV by exchange with itself."]}, "run_times": ["HSE06 single point, with a search for lower states, in our DFT code, 2 runs (48 to 49 atoms): 266 to 1,106 s each on 8 vCPUs (AMD EPYC, Intel Xeon).", "HSE06 relaxation, with a search for lower states, in our DFT code, 20 runs (48 to 49 atoms): 365 to 5,782 s each on 8 vCPUs (AMD EPYC, Intel Xeon).", "HSE06 band edges of the host in our DFT code, 2 runs (6 atoms): 18 to 33 s each on 16 vCPUs (AMD EPYC, Intel Xeon).", "HSE06 relaxation of the host's own cell in our DFT code (6 atoms): 11 s on 8 vCPUs (AMD EPYC).", "DD-RSH-CAM single point, with a search for lower states, in our DFT code, 2 runs (48 to 49 atoms): 373 to 1,146 s each on 8 vCPUs (AMD EPYC, Intel Xeon).", "DD-RSH-CAM relaxation, with a search for lower states, in our DFT code, 19 runs (48 to 49 atoms): 350 to 14,874 s each on 8 vCPUs (AMD EPYC, Intel Xeon).", "DD-RSH-CAM band edges of the host in our DFT code, 2 runs (6 atoms): 20 to 39 s each on 16 vCPUs (AMD EPYC, Intel Xeon).", "DD-RSH-CAM relaxation of the host's own cell in our DFT code (6 atoms): 17 s on 8 vCPUs (AMD EPYC)."]}